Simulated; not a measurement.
{"formula": "Ir2ZrGa", "space_group": "I4/mmm", "property": "optical response and colour of a metal", "method": {"name": "r²SCAN", "program": "dft", "known_error": "In our tests on 21 metals, its reflectance near 633 nm missed the measured one by 4 percentage points in the median, but by 19 to 28 in copper, TiN and AuAl₂, and in an earlier test by 38 in VN."}, "notes": ["The spectrum is that of independent particles, without local fields or spin–orbit coupling. The free electrons' damping isn't calculated, but taken as 0.1 eV. The transitions between bands are smeared by 0.1 eV, and their lifetimes, which would smooth peaks and dips, are left out.", "A reflectance is a flat surface's at normal incidence, and the colour is that of its mirror reflection in daylight. They and ε are means over polarisations. The film is free-standing and has that mean ε, and the sunlight is AM1.5G. The sphere is far smaller than the wavelength, and a value for a range is a mean over photon energy. The dip is the lowest clear local minimum from 390 to 750 nm, and its place is only rough.", "The lowest plasmon is taken as the first energy at which ε₁ rises through zero with an ε₂ under 2, or under 5 if that zero is sharp. The strongest peak of energy loss can lie far higher. Over 8 eV ε₁ often grazes zero, so the plasmon can be many eV wide, and another zero could have counted. Its energy hasn't been tested against measurement."], "caution": "Some of these results are doubtful; see the notes after them.", "values": {"unscreened_plasma_energy_of_free_electrons_eV": 5.49, "least_unscreened_plasma_energy_over_polarisations_eV": 2.43, "polarisation_of_plasmon_and_onset": "along c", "lowest_plasmon_eV": 15.33, "interband_onset_eV": null, "reflectance_percent": {"450 nm": 54, "550 nm": 47, "633 nm": 49, "650 nm": 51}, "permittivity_at_633_nm": {"ε1": 16, "ε2": 15}, "dip_in_reflectance": {"wavelength_nm": 590, "reflectance_percent": 46}, "interband_ε2": {"0.5 eV": 1.6, "0.75 eV": 3.5, "1 eV": 4.7, "1.25 eV": 8.2, "1.5 eV": 11, "2 eV": 15, "3 eV": 23, "5 eV": 15}, "colour_CIELAB": {"L*": 74, "a*": 2, "b*": -6, "C*": 6}, "sunlight_absorbed_by_an_opaque_piece_percent": 44, "daylight_through_a_10_nm_film_percent": 21, "width_of_hyperbolic_range_eV": 1.29, "absorption_of_a_small_sphere_in_water_um2_per_um3": {"400 to 700 nm": 10, "700 to 1350 nm": 2.5}, "mean_interband_ε2_from_800_to_2500_nm": 5.9}, "structure": {"cell": {"a": 4.2, "c": 7.165}, "sites": [["Ir", "4d", 0, 0.5, 0.25], ["Zr", "2a", 0, 0, 0], ["Ga", "2b", 0, 0, 0.5]], "relaxed_in": "r²SCAN", "starting_structure": "a calculated one from the Open Quantum Materials Database"}, "ground_state": {"method": "r²SCAN", "program": "dft", "energy_above_hull_meV_per_atom": 8, "magnetic_order": "none"}, "notes_on_the_results": {"notes": ["The free electrons' plasma energy is 5.49 eV (2.4 across c and 8.9 along c). The plasmon is given for light polarised along c, where the crystal conducts best. That polarisation's ε₁ first rises through zero at 2.04 eV, but with an ε₂ of 6.4 that is too damped to count as a plasmon. The lowest zero that is sharp, or has little loss, is the plasmon at 15.33 eV.", "Up to 8 eV, the mean ε₂ of the transitions between bands has local peaks of 29 at 2.8 eV and 18 at 4.3 eV. For light polarised along c, the ε₂ of the transitions between bands is already over 1 at 0.3 eV, the lowest energy that is looked at, so no onset is given. A clear window, in which it stays under 1 just above the plasmon, is looked for only where the plasmon lies under 5 eV.", "At 633 nm, by axis, ε is 26 + 20i across c and −2.3 + 6.0i along c. Depending on the polarisation, it reflects 51% across c and 44% along c, a contrast of 7 points.", "Between 0.5 and 5 eV, a small sphere of it in water absorbs with its most prominent peak at 1.92 eV, where its cross-section for each volume is 14 μm² per μm³ and ε is −3.3 + 5.9i for the polarisation that absorbs most. By 5 eV that cross-section has risen further, to 35. The sphere's plasmon needs ε₁ near −3.5 and a small ε₂.", "From 0.53 eV to 1.82 eV the crystal is hyperbolic: ε₁ is negative for one polarisation and positive for another, and in both larger in size than ε₂. The loss matters least at 0.88 eV, where ε is 23 + 4.4i across c and −85 + 16i along c. Its lower end is set by the positive ε₁, and just beyond it ε is 5.3 + 5.7i across c. Its upper end is set by the negative ε₁, and just beyond it ε is −5.7 + 5.8i along c.", "Its free electrons move almost only along one direction. Such a metal often opens a gap by a Peierls distortion, which needs a larger cell or less symmetry than the relaxation allows."]}, "run_times": {"this_property": ["r²SCAN single point with independent-particle optics (4 atoms, 972 k-points, 486-point k-mesh for the optics, 65 bands, k·p interpolation between the k-points): 33 s on 4 vCPUs (AMD EPYC)."]}}